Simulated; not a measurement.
{"formula": "Mg4ZrN4", "space_group": "P-1", "property": "self-trapping of a carrier as a small polaron", "of": {"carrier": "electron"}, "method": {"name": "r²SCAN supercell at one k-point, searched from several distortions in PBEsol, with the carrier's self-interaction avoided by taking its energy from an orbital of the distorted, neutral cell and its forces from a run with a twentieth of it", "program": "VASP 6.6.1, with our DFT code for the permittivities", "known_error": "In 34 cases in oxides and halides, of which only three were free holes, it agreed with measurement on whether a carrier traps itself."}, "notes": ["A starting distortion around a single atom was calculated for Zr and Mg, and for no other element. A lower state may have been missed, since the starting structures covered three of the four sites of Mg.", "Only a few of the crystal's bonds and sites were distorted, so a trap elsewhere isn't ruled out.", "The remaining notes are on the crystal's structure and ground state.", "The gap in r²SCAN is typically 20 to 30% too narrow, by our tests."], "structure": {"cell": {"a": 5.596, "b": 5.639, "c": 8.385, "alpha": 70.53, "beta": 81.18, "gamma": 67.37}, "sites": [["Mg", "2i", 0.2175, 0.3341, 0.2824], ["Mg", "2i", 0.2402, 0.5535, 0.9287], ["Mg", "2i", 0.2445, 0.9963, 0.0808], ["Mg", "2i", 0.2572, 0.7359, 0.5003], ["Zr", "2i", 0.2306, 0.1092, 0.7172], ["N", "2i", 0.0056, 0.0846, 0.3043], ["N", "2i", 0.0219, 0.3168, 0.8826], ["N", "2i", 0.3465, 0.3388, 0.4947], ["N", "2i", 0.4952, 0.8009, 0.8993]], "relaxed_in": "r²SCAN", "starting_structure": "a calculated one from the Materials Project"}, "values": {"trapping_energy_eV": 0.0}, "ground_state": {"method": "r²SCAN", "program": "our DFT code", "energy_above_hull_meV_per_atom": 115, "magnetic_order": "none"}, "notes_on_the_results": {"notes": ["The supercell has 72 atoms, and its images lie 10.4 Å apart. In that cell, at one mean-value k-point, away from Γ, VASP relaxed four starting distortions with PBEsol, in which none bound the electron, and then the likeliest of them with r²SCAN. In r²SCAN, at that k-point, the undistorted cell's lowest empty orbital is 61% on N, 24% on Mg and 15% on Zr, counting only what lies within spheres about the atoms, which would miss much of it if it is s-like.", "No self-trapped electron was found. From the likeliest starting structure it spread too far to count as localised in both functionals, even when the forces that it exerts on the atoms were artificially increased. So the trapping energy is given as 0. A large polaron, wider than the cell, isn't ruled out."]}, "run_times": {"this_property": ["Our DFT code, r²SCAN single point (18 atoms, 48 k-points): 8 s on 4 vCPUs (AMD EPYC 9R45).", "Our DFT code, r²SCAN DFPT Γ-point phonons, permittivity and Born charges with their ground state (18 atoms, 75 k-points, further k-points of its own for the field's response): 71 s on 16 vCPUs (AMD EPYC)."]}}